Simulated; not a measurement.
{"formula": "Sc4TiO4Se4", "space_group": "C2/m", "property": "phonon spectrum", "method": {"name": "harmonic phonons by finite displacements in r²SCAN", "program": "Our DFT code for the forces and phonopy 4.13 for the interpolation, with our own scripts for the force constants and sums", "known_error": "In our tests of r²SCAN, 11 of 136 crystals with a measured structure had an imaginary mode, and in 7 crystals whose lowest mode was at 20i to 73i cm⁻¹, VASP's lay within 9 cm⁻¹ of it."}, "notes": ["The force constants are from frozen waves at 6 distinct wavevectors, on a superlattice that is at least 7 Å across.", "The zone's boundary is listed only where a wave doubles the cell.", "The dispersion's lines are in the reciprocal axes of the conventional cell, and run from Γ up to the wave that doubles the primitive cell. A point with * is interpolated, which is least sure for the lowest branches, and can make a real mode imaginary. On a superlattice under 10 Å across, a low mode with * can be off by half or more, as one was in our test of HfVGe. Without the LO–TO splitting, its longitudinal modes may be too low at ζ = 0, and any interpolated point is less sure.", "A negative frequency is an imaginary one.", "Wavevectors q are in the reciprocal axes of the conventional cell."], "caution": "Some of these results are doubtful; see the notes after them.", "structure": {"cell": {"a": 14.874, "b": 3.518, "c": 9.244, "beta": 117.34}, "sites": [["Sc", "4i", 0.2201, 0, 0.3354], ["Sc", "4i", 0.4705, 0, 0.6617], ["Ti", "2a", 0, 0, 0], ["O", "4i", 0.0542, 0, 0.2337], ["O", "4i", 0.3157, 0, 0.5876], ["Se", "4i", 0.1167, 0, 0.6348], ["Se", "4i", 0.3694, 0, 0.9836]], "relaxed_in": "r²SCAN", "starting_structure": "a calculated one from the Open Quantum Materials Database"}, "values": {"has_imaginary_modes": true, "most_imaginary_frequency_cm-1": -190, "most_imaginary_at": "Γ", "highest_frequency_cm-1": 637, "optical_frequencies_at_gamma_cm-1": [-190, 13, 74, 80, 92, 106, 112, 121, 126, 133, 145, 148, 153, 171, 178, 179, 180, 192, 204, 270, 291, 296, 321, 343, 376, 390, 403, 426, 432, 438, 502, 502, 556, 568, 578, 617], "frequencies_at_zone_boundary_cm-1": {"q = (0, 0, 1/2)": [-190, 14, 48, 52, 62, 64, 88, 100, 101, 103, 126, 135, 137, 148, 148, 165, 177, 181, 186, 188, 202, 202, 225, 272, 321, 328, 358, 383, 390, 416, 417, 452, 472, 505, 534, 551, 567, 609, 610], "q = (1, 0, 1/2)": [-190, -20, 43, 51, 73, 78, 78, 97, 98, 109, 112, 133, 139, 149, 151, 164, 177, 182, 184, 200, 204, 209, 249, 278, 303, 320, 343, 371, 398, 405, 424, 433, 444, 501, 552, 560, 568, 615, 621], "q = (1, 0, 0)": [-190, -15, 38, 54, 81, 81, 89, 91, 97, 102, 135, 137, 137, 145, 151, 155, 179, 182, 184, 186, 200, 200, 237, 281, 303, 327, 338, 391, 393, 417, 417, 447, 501, 505, 530, 531, 567, 597, 625], "q = (1/2, 1/2, 0)": [62, 66, 94, 102, 119, 133, 134, 136, 144, 147, 158, 159, 168, 168, 174, 175, 182, 187, 195, 201, 202, 222, 281, 318, 326, 348, 353, 358, 360, 385, 399, 416, 419, 466, 509, 538, 554, 631, 633], "q = (1/2, 1/2, 1/2)": [64, 65, 90, 101, 117, 119, 136, 140, 147, 155, 157, 162, 170, 170, 174, 177, 182, 184, 197, 199, 220, 222, 278, 292, 333, 349, 352, 358, 359, 392, 398, 416, 416, 467, 506, 544, 554, 632, 634]}, "dispersion_cm-1": {"(ζ, 0, 0)": {"ζ = 0": [-190, 0, 0, 0, 13, 74, 80, 92, 106, 112, 121, 126, 133, 145, 148, 153, 171, 178, 179, 180, 192, 204, 270, 291, 296, 321, 343, 376, 390, 403, 426, 432, 438, 502, 502, 556, 568, 578, 617], "ζ = 1/2*": [-190, -8, 30, 34, 63, 73, 78, 87, 103, 115, 120, 134, 136, 143, 150, 161, 177, 179, 179, 188, 196, 202, 246, 288, 304, 325, 339, 388, 390, 407, 428, 441, 449, 503, 519, 558, 567, 582, 622], "ζ = 1": [-190, -15, 38, 54, 81, 81, 89, 91, 97, 102, 135, 137, 137, 145, 151, 155, 179, 182, 184, 186, 200, 200, 237, 281, 303, 327, 338, 391, 393, 417, 417, 447, 501, 505, 530, 531, 567, 597, 625]}, "(0, ζ, 0)": {"ζ = 0": [-190, 0, 0, 0, 13, 74, 80, 92, 106, 112, 121, 126, 133, 145, 148, 153, 171, 178, 179, 180, 192, 204, 270, 291, 296, 321, 343, 376, 390, 403, 426, 432, 438, 502, 502, 556, 568, 578, 617], "ζ = 1/2*": [62, 69, 95, 98, 119, 131, 135, 138, 144, 146, 159, 163, 164, 167, 168, 181, 182, 185, 194, 200, 210, 218, 281, 320, 329, 348, 349, 354, 362, 386, 399, 416, 418, 466, 507, 537, 556, 628, 635], "ζ = 1": [-190, -15, 38, 54, 81, 81, 89, 91, 97, 102, 135, 137, 137, 145, 151, 155, 179, 182, 184, 186, 200, 200, 237, 281, 303, 327, 338, 391, 393, 417, 417, 447, 501, 505, 530, 531, 567, 597, 625]}, "(0, 0, ζ)": {"ζ = 0": [-190, 0, 0, 0, 13, 74, 80, 92, 106, 112, 121, 126, 133, 145, 148, 153, 171, 178, 179, 180, 192, 204, 270, 291, 296, 321, 343, 376, 390, 403, 426, 432, 438, 502, 502, 556, 568, 578, 617], "ζ = 1/4*": [-190, 12, 30, 30, 54, 71, 77, 92, 108, 115, 125, 130, 136, 148, 151, 160, 171, 180, 182, 182, 191, 203, 251, 281, 306, 331, 352, 382, 389, 407, 427, 446, 452, 504, 506, 561, 567, 583, 622], "ζ = 1/2": [-190, 14, 48, 52, 62, 64, 88, 100, 101, 103, 126, 135, 137, 148, 148, 165, 177, 181, 186, 188, 202, 202, 225, 272, 321, 328, 358, 383, 390, 416, 417, 452, 472, 505, 534, 551, 567, 609, 610]}}, "density_of_states": {"bin_width_cm-1": 40, "percent_of_modes": [1, 7, 10, 15, 15, 7, 3, 4, 7, 6, 6, 3, 3, 3, 3, 4], "percent_imaginary": 1.4}, "mean_frequency_cm-1": null, "zero_point_energy_meV_per_atom": null, "vibrational_entropy_J_per_K_mol_atoms": null, "isochoric_heat_capacity_J_per_K_mol_atoms": null}, "ground_state": {"method": "r²SCAN", "program": "our DFT code", "energy_above_hull_meV_per_atom": 47, "magnetic_order": "none"}, "notes_on_the_results": {"notes": ["With so small a gap the electrons are smeared by 0.15 eV, as a metal's are, which can put some of them across it.", "The band gap in r²SCAN is too small for Born charges, so the LO–TO splitting is left out near Γ, and the top of each band of modes may be too low. So may the highest frequency, and any gap between the bands may be too wide or not be real.", "There are imaginary modes at 4 of the 6 wavevectors that were calculated. The lowest calculated mode is 190i cm⁻¹ at Γ. It has 78% of its kinetic energy on Ti and 22% on Se, and moves the atoms mostly along b. Ti moves furthest. So the crystal would distort at 0 K, unless zero-point motion prevents it. Heat can make such a structure stable, which harmonic phonons can't show.", "The sums over the modes don't count as values, since they need every mode to be real. With every imaginary mode, which is 1.4% of all, taken as a real one of the same size, the sums over the zone give a mean frequency of 267 cm⁻¹, a zero-point energy of 49.6 meV per atom, and at 298 K an entropy of 26.2 and a heat capacity of 21.1 J/(K·mol of atoms).", "The remaining notes are on the crystal's structure and ground state.", "In r²SCAN, a gap as narrow as this crystal's is often half the real one, or less."]}, "run_times": {"this_property": ["Our DFT code, r²SCAN single point (13 atoms, 192 k-points): 34 s on 4 vCPUs (AMD EPYC).", "Our DFT code, r²SCAN single point, 112 runs: from 18 s (13 atoms, 192 k-points) to 2.5 min (26 atoms, 96 k-points) on 16 vCPUs, summing to 72 min.", "phonopy, phonon spectrum and thermal properties from given force constants (13 atoms): 2 s on 4 vCPUs (AMD EPYC).", "phonopy, phonon density of states from given force constants (13 atoms): 2 s on 4 vCPUs (AMD EPYC).", "phonopy, phonon dispersion from given force constants (13 atoms): 2 s on 4 vCPUs (AMD EPYC).", "Together these used 19 vCPU-hours."]}}